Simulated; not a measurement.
{"formula": "LiBiO2", "space_group": "Ibam", "property": "Bader charges", "method": {"name": "r²SCAN+rVV10, with Bader's analysis of the density", "program": "our DFT code", "known_error": "In our tests on over 100 crystals, our DFT code's and VASP's mean charges of an element differed by 0.01 e in the median, and by about 0.3 e at most, in perchlorates, where our DFT code's match a calculation with all the electrons."}, "notes": ["Sites are numbered by element in the order of the structure's list, and are given only where an element's atoms differ by 0.05 e or more.", "A Bader charge is not an oxidation state: in a salt it's usually smaller, and in an alloy it also counts how the atoms share the space.", "Our own script averages the atoms' charges, and gives any maximum of the density on a bond between two like atoms of a non-metal or metalloid to those atoms.", "The values leave out spin–orbit coupling.", "The remaining notes are on the crystal's structure and ground state.", "Without spin–orbit coupling, a wide gap in r²SCAN+rVV10 of an oxide of Bi is typically within about 10% of the measured edge of absorption.", "With spin–orbit coupling a gap in r²SCAN+rVV10 is usually too narrow, so it needn't be nearer the real one than the gap without."], "values": {"mean_charges_e": {"Li": 0.89, "Bi": 1.78, "O": -1.33}, "charges_of_unlike_sites_e": {"O1": -1.26, "O2": -1.41}, "mean_basin_volumes_Å3": {"Li": 3.0, "Bi": 20.7, "O": 16.1}}, "structure": {"cell": {"a": 5.301, "b": 18.138, "c": 4.658}, "sites": [["Li", "8g", 0, 0.2488, 0.25], ["Bi", "8j", 0.2434, 0.0896, 0], ["O", "8j", 0.153, 0.9167, 0], ["O", "8j", 0.2462, 0.7021, 0]], "relaxed_in": "r²SCAN+rVV10", "starting_structure": "a calculated one from the Materials Project"}, "ground_state": {"method": "r²SCAN+rVV10", "program": "our DFT code", "energy_above_hull_meV_per_atom": 0, "magnetic_order": "none"}, "run_times": {"this_property": ["Our DFT code, r²SCAN+rVV10 single point with Bader charges (16 atoms, 160 k-points): 21 s on 4 vCPUs (AMD EPYC)."]}}